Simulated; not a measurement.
{"formula": "Cd2SnSiP4", "space_group": "I-4", "property": "surface energy and band edges", "of": {"face": "(0 0 1)", "terminations": ["half a plane of CdSn, with 2 P at 1.48 Å beneath it as cut", "half a plane of CdSn, with 2 P at 1.48 Å beneath it as cut"]}, "method": {"name": "r²SCAN on a slab, with HSE06 for the band edges that are marked so", "program": "dft", "known_error": "In our tests on ten faces, ionisation energies were on average 0.4 eV off in HSE06 and 0.8 in r²SCAN, and up to 1.1 and 1.7 too low (MgO), and seven faces' affinities 0.3 and 0.4 eV off on average, and up to 0.9 and 1.2; the surface energy is untested."}, "notes": ["The band edges are the crystal's own, and leave out the face's states in the gap, which either side may hold.", "The cut leaves half of one plane on each side, and a face that ends in a whole plane can have very different values.", "The cut breaks 5.9 Cd–P (2.56 Å) and 5.9 Sn–P (2.52 Å) bonds per nm², for the two new faces together.", "The slab's two sides end in the same planes, but their atoms may lie differently, so its energy and stress are their means, and any pair of numbers has one for each.", "The slab is bare and stoichiometric. A learned potential (PET-OMat) chose its cut and starting positions, from which r²SCAN relaxed it, with its middle held. A reconstruction may have been missed.", "The values leave out spin–orbit coupling.", "The remaining notes are on the crystal's structure and ground state.", "The gap in r²SCAN is typically 20 to 30% too narrow, by our tests."], "caution": "Some of these results are doubtful; see the notes after them.", "structure": {"cell": {"a": 5.81, "c": 11.054}, "sites": [["Cd", "2a", 0, 0, 0], ["Cd", "2c", 0, 0.5, 0.25], ["Sn", "2b", 0, 0, 0.5], ["Si", "2d", 0, 0.5, 0.75], ["P", "8g", 0.2231, 0.2709, 0.6338]], "relaxed_in": "r²SCAN", "starting_structure": "a calculated one, made by putting other elements into a structure from the Materials Project or the Crystallography Open Database and relaxing it with the learned potential PET-OMat", "slab": {"atoms": 64, "thickness_A": 22.1, "surface_cell": {"a": 8.22, "b": 8.22, "gamma": 90.0}}}, "values": {"mean_surface_energy_J_per_m2": 1.0, "ionisation_energy_eV": [4.62, 5.33], "electron_affinity_eV": [3.04, 3.75], "ionisation_energy_hse06_eV": [4.75, 5.55], "electron_affinity_hse06_eV": [2.79, 3.59], "filled_surface_states_above_valence_top_eV": 0.17, "empty_surface_states_below_conduction_bottom_eV": 0.84, "mean_tensile_surface_stress_averaged_over_directions_N_per_m": 0.7, "outer_atoms_move_out_from_slab_middle_A": [{"Cd": -0.82, "Sn": 0.19}, {"Cd": -1.06, "Sn": -1.46}]}, "ground_state": {"method": "r²SCAN", "program": "dft", "energy_above_hull_meV_per_atom": 4, "magnetic_order": "none"}, "notes_on_the_results": {"notes": ["Relaxing forms new P–P bonds of 2.26 Å.", "It moves Sn atoms by up to 1.5 Å, so the values are of a face that has rearranged, and may no longer end as it was cut.", "Another cut of this face gives 0.91 J/m², as the mean of its two sides.", "Another cut of this face, which the learned potential puts about as low or lower, wasn't calculated to the end or failed a check."]}, "run_times": {"this_property": ["The learned potential PET-OMat, first guess at the structure, which DFT may not use (8 atoms): 8 s on 4 vCPUs (AMD EPYC).", "The learned potential PET-OMat, screening and relaxations of candidate slabs, 3 runs (at most 128 atoms): from 54 s (1 face) to 4.7 min (14 faces) on 16 vCPUs, summing to 6.7 min.", "r²SCAN single point, 26 runs: from 16 s (16 atoms, 105 k-points) to 3.7 min (64 atoms, 48 k-points, cell with vacuum) on 16 vCPUs (AMD EPYC), summing to 23 min.", "r²SCAN single point, 9 runs: from 7 s (8 atoms, 54 k-points) to 56 s (48 atoms, 4 k-points, cell with vacuum) on 4 vCPUs (AMD EPYC), summing to 3.3 min.", "r²SCAN relaxation in a fixed cell, 8 runs (cell with vacuum): from 17 s (24 atoms, 9 k-points, 4 steps) to 2.5 min (64 atoms, 12 k-points, 7 steps) on 16 vCPUs (AMD EPYC), summing to 8.0 min.", "r²SCAN single point with band energies, 4 runs (cell with vacuum): from 49 s (40 atoms, 9 k-points, bands at 20 k-points) to 2.7 min (64 atoms, 15 k-points, bands at 22 k-points) on 16 vCPUs (AMD EPYC), summing to 8.0 min.", "r²SCAN single point with band energies (8 atoms, 4×4×4 k-mesh, bands at 1 k-point): 7 s on 4 vCPUs (AMD EPYC).", "HSE06 single point with band energies (8 atoms, 4×4×4 k-mesh, bands at 2 k-points): 25 s on 16 vCPUs (AMD EPYC).", "HSE06 single point, 4 runs (cell with vacuum): from 2.9 min (24 atoms, 4 k-points) to 32 min (48 atoms, 6 k-points) on 16 vCPUs (AMD EPYC), summing to 86 min.", "Together these used 35 vCPU-hours.", "These runs were for 6 cuts of its faces together."]}}